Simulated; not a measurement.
{"formula": "C10H28Cl2N2O2S2", "space_group": "P-1", "property": "orbital make-up of the electronic states", "method": {"name": "r²SCAN+rVV10, with Löwdin's projections of the states", "program": "our DFT code", "known_error": "In our tests on 61 crystals, our DFT code and VASP agreed within 0.05 eV on a centre and 1 point on a share nine times in ten, but another choice of orbitals often changes a share by 10 to 60% of itself, and typically moves a centre by 0.1 eV, or by 0.3 for an early metal's d and 0.7 for a metal's p."}, "notes": ["Our DFT code projects the states on free atoms' orbitals, made orthogonal by Löwdin's method, and our own script averages over energy, so counts and shares are approximate.", "A shell's centre is the mean energy of the middle 80% of its filled states, over all its element's atoms, and its marks are the means around their 10% and 90% points. Its count includes its share of the bonds, so a formally empty shell has one too.", "What a shell has below the lowest energy that is counted, as in the 2s bands of N, O and F, is left out, so its count can be short.", "Energies are from the valence-band top, and states are counted down to −12 eV. A shell may have gaps between its marks, so its centre is a mean and needn't be a level. Weight in a distant band can pull a mark far out, and the centre too.", "The shares of the highest filled and the lowest empty state are means over any states that are degenerate with them. Those within 0.3 eV can differ, since a flatter band nearby can outweigh that state.", "The rest of the states lies in shells that aren't named, such as most elements' outer s, or in no orbital, as between the atoms.", "The remaining notes are on the crystal's structure and ground state.", "In a crystal of molecules, the gap in r²SCAN+rVV10 was typically 35 to 45% narrower than by G₀W₀ in our tests."], "values": {"filled_shells": {"C 2p": {"electrons_per_atom": 3.1, "centre_eV": -4.91, "lower_mark_eV": -8.4, "upper_mark_eV": -2.5}, "H 1s": {"electrons_per_atom": 0.6, "centre_eV": -5.49, "lower_mark_eV": -9.4, "upper_mark_eV": -2.7}, "O 2p": {"electrons_per_atom": 4.9, "centre_eV": -2.82, "lower_mark_eV": -6.5, "upper_mark_eV": -0.3}, "N 2p": {"electrons_per_atom": 3.9, "centre_eV": -7.33, "lower_mark_eV": -9.4, "upper_mark_eV": -3.6}, "S 3p": {"electrons_per_atom": 2.7, "centre_eV": -4.4, "lower_mark_eV": -6.4, "upper_mark_eV": -0.3}, "Cl 3p": {"electrons_per_atom": 5.7, "centre_eV": -0.8, "lower_mark_eV": -1.3, "upper_mark_eV": -0.6}}, "shares_within_0.3_eV_of_the_valence_band_top_percent": {"O 2p": 45, "S 3p": 25, "C 2p": 11, "Cl 3p": 4, "H 1s": 3, "N 2p": 2, "the rest": 10}, "shares_within_0.3_eV_of_the_conduction_band_bottom_percent": {"S 3p": 39, "H 1s": 14, "O 2p": 10, "C 2p": 7, "the rest": 31}, "shares_of_the_highest_filled_state_percent": {"O 2p": 42, "S 3p": 27, "C 2p": 13, "Cl 3p": 3, "H 1s": 3, "N 2p": 2, "the rest": 11}, "shares_of_the_lowest_empty_state_percent": {"S 3p": 37, "H 1s": 15, "O 2p": 9, "C 2p": 8, "the rest": 31}}, "structure": {"cell": {"a": 5.778, "b": 7.952, "c": 9.388, "alpha": 90.21, "beta": 78.66, "gamma": 75.34}, "sites": [["C", "2i", 0.0743, 0.3189, 0.4511], ["C", "2i", 0.1103, 0.5519, 0.6165], ["C", "2i", 0.1182, 0.7222, -0.0006], ["C", "2i", 0.2516, 0.4039, 0.5045], ["C", "2i", 0.4197, 0.7337, 0.1822], ["H", "2i", 0.0144, 0.5001, 0.7121], ["H", "2i", -0.032, 0.7938, 0.0849], ["H", "2i", 0.0213, 0.7381, 0.4573], ["H", "2i", 0.0741, 0.7494, 0.8931], ["H", "2i", 0.0869, 0.1012, 0.3266], ["H", "2i", 0.1667, 0.5827, 0.0158], ["H", "2i", 0.234, 0.6183, 0.6532], ["H", "2i", 0.2923, 0.2143, 0.2481], ["H", "2i", 0.2518, 0.7949, 0.2603], ["H", "2i", 0.3476, 0.0899, 0.3868], ["H", "2i", 0.3552, 0.4547, 0.4116], ["H", "2i", 0.3825, 0.3064, 0.5505], ["H", "2i", 0.4278, 0.2221, 0.7931], ["H", "2i", 0.455, 0.592, 0.1784], ["O", "2i", 0.4093, 0.3092, 0.1005], ["N", "2i", 0.2098, 0.1703, 0.3456], ["S", "2i", 0.3759, 0.8058, 1.0063], ["Cl", "2i", 0.2202, 0.993, 0.6748]], "relaxed_in": "r²SCAN+rVV10", "starting_structure": "a measured one from the Crystallography Open Database"}, "ground_state": {"method": "r²SCAN+rVV10", "program": "our DFT code", "energy_above_hull_meV_per_atom": 99, "magnetic_order": "none"}, "notes_on_the_results": {"notes": ["The remaining notes are on the crystal's structure and ground state.", "Its volume ends 7% smaller than in the measured structure from which it began. The calculation leaves out thermal and zero-point expansion."]}, "run_times": {"this_property": ["Our DFT code, r²SCAN+rVV10 single point with density of states (46 atoms, 60 k-points, 480-point k-mesh for the density of states): 98 s on 16 vCPUs (Intel Xeon)."]}}